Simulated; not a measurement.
{"formula": "Sr3BN3", "space_group": "P4/mmm", "property": "Seebeck coefficient against doping and temperature", "of": {"carriers": "holes"}, "method": {"name": "Boltzmann equation at a constant relaxation time, on HSE06's bands with spin–orbit coupling, as our own script fitted them to its levels and r²SCAN's", "program": "The DFT code and BoltzTraP2 26.3.1", "known_error": "In our tests on 16 doped crystals with gaps under 1 eV in r²SCAN, it missed 66 measured coefficients by 20 μV/K in the median, and nine in ten by under 70. Our checks add no k-points between the lines that a note describes, so a value can occasionally be off by several times what they show, above all where many bands cross near an edge, as in a supercell."}, "notes": ["Each mass is that of one parabolic band with as many holes and the same conductivity or Seebeck coefficient.", "While one sign of carrier conducts, the coefficient depends on how the relaxation time changes with energy, and not on its length. The second set of values has scattering in proportion to the density of states, which in doped crystals missed measurements by more, nearly always falling short, and sometimes had the wrong sign.", "The highest power factor is sought among the dopings of 10¹⁷ to 10²¹ per cm³ that give the coefficient the carriers' own sign, and leave the Fermi level within 0.5 eV of the gap.", "Doping only moves the Fermi level in the static crystal's bands, which is crude at 10²¹ per cm³. Phonon drag and polarons are left out, and whether the crystal can be so doped or so heated isn't calculated."], "caution": "Some of these results are doubtful; see the notes after them.", "structure": {"cell": {"a": 3.825, "c": 8.395}, "sites": [["Sr", "1a", 0, 0, 0], ["Sr", "2h", 0.5, 0.5, 0.2858], ["B", "1b", 0, 0, 0.5], ["N", "1c", 0.5, 0.5, 0], ["N", "2g", 0, 0, 0.3392]], "relaxed_in": "r²SCAN", "starting_structure": "a calculated one from the Open Quantum Materials Database"}, "values": {"net_doping_per_cm3": [1e+18, 1e+19, 1e+20, 1e+21], "seebeck_coefficient_microvolt_per_K": {"300 K": [548, 351, 172, 40], "600 K": [642, 444, 251, 76], "900 K": [684, 488, 292, 106]}, "seebeck_coefficient_with_scattering_by_density_of_states_microvolt_per_K": {"300 K": [498, 302, 125, 32], "600 K": [599, 402, 213, 59], "900 K": [633, 453, 259, 81]}, "seebeck_coefficient_by_axis_microvolt_per_K": {"a": {"300 K": [548, 352, 172, 40], "600 K": [642, 444, 251, 76], "900 K": [686, 488, 292, 106]}, "c": {"300 K": [null, null, null, null], "600 K": [null, null, null, null], "900 K": [null, null, null, null]}}, "conductivity_over_relaxation_time_1e18_per_ohm_m_s": {"300 K": [0.034, 0.34, 3.2, 29], "600 K": [0.031, 0.31, 3.0, 28], "900 K": [0.029, 0.29, 2.9, 26]}, "conductivity_over_relaxation_time_by_axis_1e18_per_ohm_m_s": {"a": {"300 K": [0.051, 0.51, 4.7, 43], "600 K": [0.046, 0.46, 4.5, 42], "900 K": [0.044, 0.44, 4.3, 39]}, "c": {"300 K": [null, null, null, null], "600 K": [null, null, null, null], "900 K": [null, null, null, null]}}, "undoped_seebeck_coefficient_microvolt_per_K": {"600 K": -462, "900 K": -312}, "undoped_seebeck_coefficient_with_scattering_by_density_of_states_microvolt_per_K": {"600 K": -1047, "900 K": -708}, "undoped_seebeck_coefficient_by_axis_microvolt_per_K": {"a": {"600 K": -59, "900 K": -23}, "c": {"600 K": -1194, "900 K": -836}}, "undoped_conductivity_over_relaxation_time_1e18_per_ohm_m_s": {"600 K": 1.9e-05, "900 K": 0.0022}, "undoped_conductivity_over_relaxation_time_by_axis_1e18_per_ohm_m_s": {"a": {"600 K": 1.8e-05, "900 K": 0.0021}, "c": {"600 K": 2e-05, "900 K": 0.0023}}, "undoped_carriers_of_each_sign_per_cm3": {"600 K": 170000000000000.0, "900 K": 2.1e+16}, "fermi_level_below_the_valence_band_top_eV": {"300 K": [-0.1, -0.04, 0.03, 0.21], "600 K": [-0.26, -0.14, -0.01, 0.21], "900 K": [-0.44, -0.26, -0.07, 0.19]}, "conductivity_mass_in_electron_masses": {"300 K": [0.83, 0.83, 0.89, 0.98], "600 K": [0.91, 0.91, 0.93, 1.0], "900 K": [0.96, 0.97, 0.98, 1.1]}, "seebeck_mass_in_electron_masses": {"300 K": [1.5, 1.5, 1.6, 1.4], "600 K": [1.6, 1.6, 1.6, 1.3], "900 K": [1.5, 1.5, 1.5, 1.3]}, "highest_power_factor_over_relaxation_time_1e10_W_per_m_K2_s": {"300 K": 10, "600 K": 24, "900 K": 35}, "doping_at_that_power_factor_per_cm3": {"300 K": 2e+20, "600 K": 3e+20, "900 K": 4e+20}, "seebeck_coefficient_at_that_power_factor_microvolt_per_K": {"300 K": 119, "600 K": 157, "900 K": 168}, "gap_of_these_bands_eV": 1.3}, "ground_state": {"method": "r²SCAN", "program": "dft", "energy_above_hull_meV_per_atom": 0, "magnetic_order": "none"}, "notes_on_the_results": {"notes": ["The bands are r²SCAN's, corrected by a fit to HSE06's own levels at 63 k-points. Near the edges the fit misses a point that is left out of it by about 1 meV, on average.", "The bands have a gap of 1.30 eV, against a gap of 0.86 eV in r²SCAN with spin–orbit coupling.", "Within 0.3 eV of their top, the valence bands have maxima at Z (one valley) and at Z (one valley, 0.06 eV lower). Valleys with a barrier of under 15 meV between them count as one. Where two bands cross, the interpolation can make the crossing look like a valley.", "The sums count the calculated bands' states within 1.2 eV of the band edges, with BoltzTraP2's limit on the Fermi function's argument (fd._FD_XMAX) set to 60. For the second set, our script finds the mean squared velocity at each energy in bins of 0.005 meV, on up to eight randomly shifted k-meshes.", "BoltzTraP2 interpolated the bands from 208 k-points that symmetry leaves distinct, and misses further points near the edges by about 1 meV. The crystal's lattice planes lie up to 8.4 Å apart, so each k-point near a band edge was put on a line of 12 across the zone, at right angles to those planes. As a check, the sums were repeated with lines of half as many, and with a Fourier series that is smoother from one line to the next, each time with other random shifts. That changes the given tables of Seebeck coefficients and conductivities by 3% or less, with a coefficient's size taken as at least 86 μV/K and at most 500. The values along an axis are null wherever it conducts under 2% as well as the best, since the fit's errors of a few meV can exceed the bands' own dispersion along it.", "At 900 K and light doping, the undoped crystal's own electrons and holes shrink the second set's values. Those values then hang on the gap.", "The undoped values hang on the gap, and the coefficient above all on the assumption that electrons and holes have the same relaxation time. At 600 and 900 K they hold only for a perfect crystal, since a real one's defects can outnumber so few carriers. At 300 K so few carriers cross the gap that they aren't given.", "The values without an axis are for grains of all orientations side by side. It can conduct under 5% as well along c as it does at best, so the coefficient there is of little use, and a few carriers of the other sign can set it.", "The remaining notes are on the crystal's structure and ground state.", "At its size, the gap in r²SCAN is typically 20 to 40% too narrow, by our tests, and can be under half the real one."]}, "run_times": {"this_property": ["r²SCAN+SOC single point with band energies, 3 runs (7 atoms, 144 k-points): from 7 s (bands at 55 k-points) to 12 s (bands at 40 k-points) on 16 vCPUs, summing to 27 s.", "r²SCAN+SOC single point with band energies, 2 runs (7 atoms, 144 k-points): 22 s (bands at 4 k-points) and 23 s (bands at 15 k-points) on 4 vCPUs (Intel Xeon).", "Gaussian-process model of a hybrid's correction to the bands, 3 runs: 1 to 2 s each on 4 vCPUs (AMD EPYC), summing to 5 s.", "HSE06+SOC single point with band energies, 2 runs (7 atoms, 64 k-points, light settings): 32 s (bands at 20 k-points) and 68 s (bands at 28 k-points) on 16 vCPUs.", "r²SCAN+SOC single point with band energies (7 atoms, 144 k-points, bands at 99 k-points): 35 s on 16 vCPUs (Intel Xeon).", "BoltzTraP2, band interpolation and Boltzmann transport, 3 runs (7 atoms, 6 bands): from 8 s to 11 s (both of those: 208 irreducible k-points) on 4 vCPUs, summing to 27 s.", "BoltzTraP2, band interpolation and search for valleys (7 atoms, 6 bands, 115 irreducible k-points): 2 s on 4 vCPUs (Intel Xeon).", "Together these used 48 vCPU-minutes."]}}